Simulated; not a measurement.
{"formula": "MgPTe3", "space_group": "R-3", "property": "relaxed structure and formation energy", "method": {"name": "r²SCAN+rVV10", "program": "dft", "known_error": "On layered crystals in our tests, it missed measured formation enthalpies by 0.08 eV per atom and volumes by 1.9% on average. Its competing phases and elements may have used any of our builds. Put on one zero, their energies agreed within 0.13 meV per atom in nine of ten, but about one magnetic run in fifty ended in another state."}, "notes": ["A learned potential took the relaxation's first steps, and DFT finished it. No distortion of lower symmetry was looked for, except any that an order of spins or orbitals brings, so the crystal may be unstable against one.", "The values with spin–orbit coupling rest on a further run, with no atom moved. All the others leave it out.", "The hull is built from a list of measured and predicted phases of these elements, in the same method. Most of those were relaxed by a learned potential and then loosely by DFT, which in a few left the potential's cell as it was.", "The formation energy is relative to hcp Mg, black P (measured enthalpies usually start from red P or else from white P, which lies higher) and trigonal Te.", "The gap in r²SCAN+rVV10 is typically 20 to 30% too narrow, by our tests."], "structure": {"cell": {"a": 6.971, "c": 21.363}, "sites": [["Mg", "6c", 0, 0, 0.1707], ["P", "6c", 0, 0, 0.4473], ["Te", "18f", 0.0044, 0.3248, 0.0805]], "relaxed_in": "r²SCAN+rVV10", "before_relaxation": {"source": "a calculated one from the Alexandria database", "space_group": "R-3", "cell": {"a": 7.016, "c": 23.017}, "sites": [["Mg", "6c", 0, 0, 0.1741], ["P", "6c", 0, 0, 0.4507], ["Te", "18f", 0.0097, 0.317, 0.0861]]}}, "values": {"formation_energy_eV_per_atom": -0.382, "energy_above_hull_meV_per_atom": 47, "cohesive_energy_eV_per_atom": 2.96, "band_gap_eV": 1.38, "gap_is_direct": true, "least_direct_gap_eV": 1.38, "density_g_per_cm3": 4.85, "volume_Å3_per_atom": 29.97, "magnetic_order": "none", "formation_energy_with_spin_orbit_eV_per_atom": -0.378, "band_gap_with_spin_orbit_eV": 1.32, "least_direct_gap_with_spin_orbit_eV": 1.35, "dimensions_of_bonding": 2, "is_polar": false, "nearest_neighbours_Å": {"P–P": 2.25, "P–Te": 2.45, "Mg–Te": 2.96}, "neighbours": {"Mg": "6 Te at 2.96 Å [MgTe₆ octahedron, angles 82 to 95°]", "P": "1 P at 2.25 Å and 3 Te at 2.45 Å", "Te": "1 P at 2.45 Å and 2 Mg at 2.96 Å"}, "lowest_mixture_of_other_formulas": [{"formula": "MgTe2", "space_group": "Pa-3", "share_of_atoms": 0.6, "formation_energy_eV_per_atom": -0.716, "structure_is_from": "the Materials Project"}, {"formula": "P", "share_of_atoms": 0.2}, {"formula": "Te", "share_of_atoms": 0.2}], "energy_above_that_mixture_meV_per_atom": 47}, "notes_on_the_results": {"notes": ["The strongest bonds, judged by their lengths, form layers, and the shortest contact between those is Te–Te at 4.11 Å.", "Another structure of this formula, one built by analogy with a form of MgPS₃, in space group C2/m, lies 4 meV per atom above the crystal, which counts as a tie, and its volume is about 2% larger.", "No moments survive from a start with parallel spins.", "The band gap is direct, at a point near k = (0.33, 0.33, 0.5). Here k is in the reciprocal axes of the conventional cell."]}, "run_times": {"relaxation_and_ground_state": ["The learned potential PET-MAD, first guess at the structure, which DFT may not use (10 atoms): 11 s on 4 vCPUs (Intel Xeon).", "r²SCAN+rVV10 single point, 2 runs (10 atoms): 6 s (25 k-points) and 10 s (36 k-points, spin-polarised) on 4 vCPUs (AMD EPYC).", "r²SCAN+rVV10 relaxation (10 atoms, 36 k-points, 7 steps): 19 s on 4 vCPUs (AMD EPYC).", "r²SCAN+rVV10 relaxation (10 atoms, 162 k-points, 4 steps): 11 s on 16 vCPUs (AMD EPYC).", "r²SCAN+rVV10 single point with band energies, 2 runs (10 atoms, 50 k-points): 8 s (bands at 59 k-points) and 10 s (bands at 52 k-points) on 16 vCPUs (AMD EPYC).", "r²SCAN+rVV10 single point with band energies (10 atoms, 50 k-points, bands at 30 k-points): 12 s on 4 vCPUs (AMD EPYC).", "r²SCAN+rVV10+SOC single point with band energies (10 atoms, 25 k-points, bands at 11 k-points): 7 s on 16 vCPUs (AMD EPYC).", "Together these used 13 vCPU-minutes."]}}